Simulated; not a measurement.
{"formula": "BaCaCr2O8", "space_group": "P-3m1", "property": "orbital make-up of the electronic states", "method": {"name": "r²SCAN, with Löwdin's projections of the states", "program": "our DFT code", "known_error": "In our tests on 61 crystals, our DFT code and VASP agreed within 0.05 eV on a centre and 1 point on a share nine times in ten, but another choice of orbitals often changes a share by 10 to 60% of itself, and typically moves a centre by 0.1 eV, or by 0.3 for an early metal's d and 0.7 for a metal's p."}, "notes": ["Our DFT code projects the states on free atoms' orbitals, made orthogonal by Löwdin's method, and our own script averages over energy, so counts and shares are approximate.", "A shell's centre is the mean energy of the middle 80% of its filled states, over all its element's atoms, and its marks are the means around their 10% and 90% points. Its count includes its share of the bonds, so a formally empty shell has one too.", "What a shell has below the lowest energy that is counted, as in the 2s bands of N, O and F, is left out, so its count can be short.", "Energies are from the valence-band top, and states are counted down to −12 eV, or −17 for Ba 5p. A shell may have gaps between its marks, so its centre is a mean and needn't be a level. Weight in a distant band can pull a mark far out, and the centre too.", "The shares of the highest filled and the lowest empty state are means over any states that are degenerate with them. Those within 0.3 eV can differ, since a flatter band nearby can outweigh that state.", "The rest of the states lies in shells that aren't named, such as most elements' outer s, or in no orbital, as between the atoms. Most metals' empty p shells aren't projected on, so their neighbours' counts and shares take in part of that weight.", "The empty d shells of Ba and Ca are projected on for the shares, and not for the counts.", "The d shells of Ba and Ca are wide enough to take in part of the neighbours' states, so their weight in the filled states can be too high.", "These states are calculated without spin–orbit coupling, which would split Ba 5p.", "The remaining notes are on the crystal's structure and ground state.", "In a chromate or an alkali metal's vanadate, the gap in r²SCAN can be too wide, as four were by 15 to 23% in our tests."], "structure": {"cell": {"a": 5.599, "c": 7.658}, "sites": [["Ba", "1a", 0, 0, 0], ["Ca", "1b", 0, 0, 0.5], ["Cr", "2d", "1/3", "2/3", 0.2224], ["O", "2d", "1/3", "2/3", 0.0106], ["O", "6i", 0.1728, 0.8272, 0.291]], "relaxed_in": "r²SCAN", "starting_structure": "a calculated one from the Alexandria database"}, "values": {"filled_shells": {"Ba 5p": {"electrons_per_atom": 5.9, "centre_eV": -10.18, "lower_mark_eV": -10.3, "upper_mark_eV": -9.5}, "Cr 3d": {"electrons_per_atom": 3.9, "centre_eV": -3.58, "lower_mark_eV": -4.0, "upper_mark_eV": -3.2}, "O 2p": {"electrons_per_atom": 4.8, "centre_eV": -1.99, "lower_mark_eV": -3.8, "upper_mark_eV": -0.4}}, "shares_within_0.3_eV_of_the_valence_band_top_percent": {"O 2p": 98, "the rest": 1}, "shares_within_0.3_eV_of_the_conduction_band_bottom_percent": {"Cr 3d": 54, "O 2p": 37, "Ca 3d": 2, "Ba 5d": 1, "the rest": 6}, "shares_of_the_highest_filled_state_percent": {"O 2p": 100}, "shares_of_the_lowest_empty_state_percent": {"Cr 3d": 57, "O 2p": 32, "Ca 3d": 5, "Ba 5d": 4, "the rest": 3}}, "ground_state": {"method": "r²SCAN", "program": "our DFT code", "energy_above_hull_meV_per_atom": 41, "magnetic_order": "none"}, "notes_on_the_results": {"notes": ["The highest energy at which Ba 5p holds most of the states is −10.05 eV, and the next band begins 5.70 eV above that."]}, "run_times": {"this_property": ["Our DFT code, r²SCAN single point with density of states, 2 runs (12 atoms, 100 k-points, 1,152-point k-mesh for the density of states): 9 to 10 s each on 16 vCPUs (AMD EPYC).", "Of these, the runs added for the analysis of the shells (methods run: r²SCAN) used 2.4 vCPU-minutes.", "Of these, the runs added for the analysis of the band edges (methods run: r²SCAN) used 2.7 vCPU-minutes.", "A calculation may also rest on runs that weren't added for it."]}}